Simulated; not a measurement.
{"title": "B(C₂H₅)₃(g) + H* → B(C₂H₅)₂* + C₂H₆(g), at a surface N atom on H-covered AlN(000-1)", "sort": "exchange with a surface group", "process": "epitaxy on AlN from the vapour, or its doping, pretreatment or contamination", "equation": "B(C₂H₅)₃(g) + H* → B(C₂H₅)₂* + C₂H₆(g)", "surface": "H-covered AlN(000-1): the face that ends in N. Three top atoms in four bear H. The site is a surface N atom. In the equation, * marks a group on the surface.", "molecules": ["triethylborane"], "series": [{"series": "exchange with a surface group, as the reaction changes (crystal: AlN; face: (000-1); cover of the other sites: H; at a surface N atom, with one top atom in four uncovered)", "what_changes": "the reaction", "here": "B(C₂H₅)₃(g) + H* → B(C₂H₅)₂* + C₂H₆(g)"}, {"series": "exchange with a surface group, as the crystal changes (reaction: B(C₂H₅)₃(g) + H* → B(C₂H₅)₂* + C₂H₆(g); face: (000-1); cover of the other sites: H; at a surface N atom, with one top atom in four uncovered)", "what_changes": "the crystal", "here": "AlN"}, {"series": "exchange with a surface group, as the face changes (reaction: B(C₂H₅)₃(g) + H* → B(C₂H₅)₂* + C₂H₆(g); crystal: AlN; cover of the other sites: H)", "what_changes": "the face", "here": "(000-1), at a surface N atom, with one top atom in four uncovered"}], "method": {"slab": "The slab has 8 atomic layers, and was built at the bulk's r²SCAN+rVV10 lattice constants. Its lowest two layers are held, as is the underside's ending of H on three dangling bonds in four and NH₃ on the fourth. The top's reconstruction and cover were chosen, and weren't tested against others. For this record DFT relaxed all but the 45 held atoms of the slab's 126 (Al₄₈N₅₁H₂₇), in a periodic cell of 10.75 by 10.75 Å at 120° (1.00 nm²) that is 27.5 Å high. Any DFT that went into making the slab beforehand, as for its lattice constants, was done in our DFT code, another plane-wave PAW code.", "dft": "Plane-wave PAW DFT in VASP 6.6.1, with a cutoff of 500 eV, a 2×2 mesh of k-points shifted from Γ by 0.5 and 0.5 of a step, Gaussian smearing of 0.02 eV and a dipole correction. Each gas is one molecule in a box, at the same cutoff. The PAW datasets are VASP's Al, B_GW, C_GW_new, H_GW and N_GW_new, whose projectors are applied in real space on slabs. Structures were converged on r²SCAN+rVV10's own forces, to 0.03 eV/Å unless a doubt says otherwise, by our optimiser, in which a learned potential only chooses the next point, or for some of this step's minima by a preconditioned L-BFGS on DFT's forces alone. Each energy is then a single point from a fresh start, with its total moment held at a whole number. Where a closed shell on a slab had orbitals that polarise easily, or a narrow gap, a start with opposed moments was tried too, and a triplet if that won, if the gap was narrow or, in r²SCAN+rVV10, if one atom had filled and empty levels close together. A molecule with a small gap was tried at other total moments. Other methods began from r²SCAN+rVV10's moments, and on a slab kept an open shell's total. The lowest state is given, and that search can miss a lower one. The values in HSE06-D3(BJ), rev-vdW-DF2 and RPBE are such single points on r²SCAN+rVV10's structures, and not those methods' own minima or saddles. RPBE has no dispersion term, so can put a state that dispersion binds, as it does a large adsorbed molecule, far too high. Short launches in RPBE start each run, seed its spins, and print the charges of r²SCAN+rVV10's orbitals, which they then hold still. Their energies and forces, of which VASP can warn, aren't used.", "search": "Paths were searched with the potential PET-MAD (PET-MAD-S 1.6, learned from r²SCAN without spin), with D3(BJ) added. From 3 choices of reacting atoms it relaxed 112 poses with the bonds half made, tried to climb from 16 of them to saddles, and drove the bonds from 10 other starts, and found 12 paths, repeats included. A first search, which drew the gas to the group's own site, gave a higher path. This one drew it to the bare atoms beside that site. 5 of the lowest paths were then tried in DFT. The record gives one that runs downhill from the gas if there is one, and otherwise the lowest, preferring those without side reactions. Each saddle has a negative curvature in DFT, and was followed down on both sides. A lower path, or another reaction altogether, may exist. Any barrier between the gas and the path's start wasn't searched for in DFT.", "zero_point_terms": "They are harmonic, from the vibrations of 15 atoms at and around the reacting bonds, with all the others held. Each is for r²SCAN+rVV10's own states, and needn't suit a method whose value is between others. None is given for a value whose free molecule isn't wholly among those atoms. DFT's are from central differences of 0.03 Å, which soften the turning of an X–H, so that a free H₂'s or HF's reads up to about 200i cm⁻¹. "}, "known_errors": ["This sort of step hasn't been checked against measurements. Where 17 of our saddles' energies from the gas were set against experiments, mostly for small molecules on silicon and metals, r²SCAN+rVV10 was off by 0.38 eV on average (70% of their mean size), and too low in 16. On the same structures the error was 0.30 eV (55%) in rev-vdW-DF2, 0.28 eV (51%) in RPBE. These checks, and any counts of repeated searches, are from calculations in our DFT code, another code. On our DFT code's structures for 81 cases, VASP's barriers and energies differed from that code's by a mean 0.016 eV in r²SCAN+rVV10 (1.4% of their mean size), by 0.009 eV or less in HSE06-D3(BJ) and RPBE (under 1%), and by 0.031 eV in rev-vdW-DF2 (3%). In the 38 quickest of 64 cases that were repeated whole, r²SCAN+rVV10's values differed by a median 0.013 eV (1%). But three of those searches ended with another path or site, and had values up to fourfold, or 1.5 eV, apart.", "In 94 random steps of this kind, a second search with two to four times the tries found a path more than 0.1 eV lower, or one with no barrier, in 6, where barriers averaged 1.0 eV. Six slower ones hadn't ended, and neither search can find a mechanism that wasn't among its routes.", "In our DFT code, a finer k-mesh moved barriers and reaction energies by under 0.01 eV on average (under 1%), and by 0.17 eV at most.", "Energies are electronic ones, extrapolated to no smearing, with no zero-point, thermal or entropy terms and no spin–orbit coupling. They hold for this slab and coverage, and the slab's size wasn't varied for this case."], "reacting_bonds": {"site_and_mechanism": "the molecule's C atom bonds to the surface group's H atom, and the rest of the molecule stays on the surface", "bonds_to_form": ["C128–H125"], "bonds_to_break": ["B127–C128", "N5–H125"], "pairs_that_the_search_drew_together": ["B127–N10"]}, "outcome": "One saddle was found on the path.", "values": [{"quantity": "barrier", "definition": "The energy of the saddle less that of the path's start.", "eV": {"r²SCAN+rVV10": 1.44, "HSE06-D3(BJ)": 1.53, "rev-vdW-DF2": 1.38, "RPBE": 1.36}, "agreement": "The slab's 3 methods with dispersion span 0.15 eV, or 10% of r²SCAN+rVV10's value.", "zero_point_term_to_add_eV": {"r²SCAN+rVV10": -0.16}}, {"quantity": "saddle's energy from the gas", "definition": "The energy of the saddle less that of the reactants apart. It's negative where the saddle lies below the gas's level.", "eV": {"r²SCAN+rVV10": 0.64, "HSE06-D3(BJ)": 0.49, "rev-vdW-DF2": 0.62, "RPBE": 2.26}, "agreement": "The slab's 3 methods with dispersion agree on the sign, and span 0.15 eV, or 23% of r²SCAN+rVV10's value. RPBE, without dispersion, has the same sign as r²SCAN+rVV10."}, {"quantity": "reverse barrier", "definition": "The energy of the saddle less that of the path's end.", "eV": {"r²SCAN+rVV10": 1.6, "HSE06-D3(BJ)": 1.64, "rev-vdW-DF2": 1.55, "RPBE": 2.0}, "agreement": "The slab's 3 methods with dispersion span 0.09 eV, or 6% of r²SCAN+rVV10's value.", "zero_point_term_to_add_eV": {"r²SCAN+rVV10": -0.15}}, {"quantity": "largest rise", "definition": "Each method's own largest rise from one state to a later one, between the reactants and the products, among the states that it calculated. In r²SCAN+rVV10 it's from the path's start to the saddle.", "eV": {"r²SCAN+rVV10": 1.44, "HSE06-D3(BJ)": 1.53, "rev-vdW-DF2": 1.38, "RPBE": 2.26}, "agreement": "The slab's 3 methods with dispersion span 0.15 eV, or 10% of r²SCAN+rVV10's value.", "zero_point_term_to_add_eV": {"r²SCAN+rVV10": -0.16}}, {"quantity": "adsorption energy", "definition": "The energy of the path's start less that of the reactants apart. It's negative where the gas binds, before it reacts. Only places near the reacting sites were searched.", "eV": {"r²SCAN+rVV10": -0.8, "HSE06-D3(BJ)": -1.04, "rev-vdW-DF2": -0.76, "RPBE": 0.9}, "agreement": "The slab's 3 methods with dispersion agree on the sign, and span 0.28 eV, or 35% of r²SCAN+rVV10's value. RPBE, without dispersion, has the opposite sign to r²SCAN+rVV10."}, {"quantity": "reaction energy", "definition": "The energy of the products apart less that of the reactants apart. It's negative where the step releases energy. The surface after was relaxed from this path's end, and may not be in its lowest form.", "eV": {"r²SCAN+rVV10": -0.63, "HSE06-D3(BJ)": -0.75, "rev-vdW-DF2": -0.61, "RPBE": 0.13}, "agreement": "The slab's 3 methods with dispersion agree on the sign, and span 0.14 eV, or 22% of r²SCAN+rVV10's value. RPBE, without dispersion, has the opposite sign to r²SCAN+rVV10."}, {"quantity": "reaction energy to the lowest product found", "definition": "The same equation's energy, to the lowest product of a separate search over sites and conformers, which a learned potential proposed and DFT relaxed. This case's series take this value. Its route or site, before it relaxed: at the group's own site or near it. In it N5 is bonded to B127, Al18, Al19 and Al15; B127 is bonded to N5, C142 and C135.", "eV": {"r²SCAN+rVV10": -0.87, "HSE06-D3(BJ)": -1.0, "rev-vdW-DF2": -0.85, "RPBE": -0.1}, "agreement": "The slab's 3 methods with dispersion agree on the sign, and span 0.15 eV, or 17% of r²SCAN+rVV10's value. RPBE, without dispersion, has the same sign as r²SCAN+rVV10."}, {"quantity": "reaction energy before anything leaves", "definition": "The energy of the path's end less that of the reactants apart.", "eV": {"r²SCAN+rVV10": -0.96, "HSE06-D3(BJ)": -1.15, "rev-vdW-DF2": -0.93, "RPBE": 0.26}, "agreement": "The slab's 3 methods with dispersion agree on the sign, and span 0.22 eV, or 23% of r²SCAN+rVV10's value. RPBE, without dispersion, has the opposite sign to r²SCAN+rVV10."}, {"quantity": "desorption energy of what leaves", "definition": "The energy of the products apart less that of the path's end. It includes the surface's relaxation afterwards, and no barrier to it was searched for.", "eV": {"r²SCAN+rVV10": 0.33, "HSE06-D3(BJ)": 0.39, "rev-vdW-DF2": 0.32, "RPBE": -0.13}, "agreement": "The slab's 3 methods with dispersion agree on the sign, and span 0.07 eV, or 21% of r²SCAN+rVV10's value. RPBE, without dispersion, has the opposite sign to r²SCAN+rVV10."}], "rate_constants": {"about": "log₁₀ of rates in s⁻¹ over one saddle at one site, by harmonic transition-state theory. Each takes its method's energies, and r²SCAN+rVV10's quantum vibrations of the atoms that the zero-point terms cover, with those under 50 cm⁻¹ raised to that. The spread is that of the methods with dispersion. It isn't the whole error, since tunnelling, other paths, anharmonic motion and the other atoms' entropy are left out. None is given where a barrier is too low for the theory, or from a molecule that the method binds by under 3kT. They haven't been checked against measurements, and aren't rates of growth or etching.", "tables": [{"of": "From the path's start over the saddle. The molecule can desorb instead, so this doesn't rank gases by how readily they react.", "rates": [{"celsius": 1100, "log10_per_second": {"r²SCAN+rVV10": 8.6, "HSE06-D3(BJ)": 8.3, "rev-vdW-DF2": 8.8, "RPBE": null}, "spread_in_decades": 0.5}, {"celsius": 1350, "log10_per_second": {"r²SCAN+rVV10": 9.4, "HSE06-D3(BJ)": 9.1, "rev-vdW-DF2": 9.6, "RPBE": null}, "spread_in_decades": 0.5}, {"celsius": 1600, "log10_per_second": {"r²SCAN+rVV10": 10.0, "HSE06-D3(BJ)": 9.7, "rev-vdW-DF2": 10.1, "RPBE": null}, "spread_in_decades": 0.4}]}, {"of": "Backwards from the path's end over the saddle. The molecule can desorb instead, so this doesn't rank gases by how readily they react.", "rates": [{"celsius": 1100, "log10_per_second": {"r²SCAN+rVV10": null, "HSE06-D3(BJ)": 7.1, "rev-vdW-DF2": null, "RPBE": null}}]}]}, "notes": ["HSE06-D3(BJ)'s exact exchange is on VASP's coarser grid (PRECFOCK = Fast). "], "states": {"about": "All of these are r²SCAN+rVV10's, unless a key names another method. An atom's number is its place in the cell, and a bonded neighbour is any atom within about 1.3 times the sum of the covalent radii, which at a saddle can be a mere contact. Energies count from the surface before the step, with any arriving gas far away. An imaginary wavenumber is from DFT's curvature along a direction that the optimiser's model gave, so its size is roughly a lower limit. Stiff vibrations are the harmonic ones above 1300 cm⁻¹, of the atoms around the reacting bonds alone. A slab's gap and edges are those of the whole thin slab at its k-points, surface states and underside included, so they aren't the material's own. Those points omit Γ, so they can overstate even the slab's gap, and serve only to compare states. Where a molecule has no bound empty level, its LUMO is a state of its box. The dipole is the whole cell's, and is positive where its positive end is on top. Bader's charges are from VASP's smooth valence density, in basins that critic2 found, and in tests lay up to 0.23 e from those of our DFT code (about 6% of Si's, and 10% of H's). ", "in_order": [{"state": "the surface before the step", "is": "a minimum", "lengths_Å": {"N5–H125": 1.02}, "stiff_vibrations_per_cm": [3413], "bonded_neighbours_Å": {"N5": "H125 1.02, Al18 1.89, Al19 1.91, Al15 1.91", "N10": "Al24 1.81, Al19 1.81, Al22 1.81", "H125": "N5 1.02"}, "bader_charges_e": {"N5": -2.04, "N10": -2.35, "H125": 0.41}, "gap_eV": {"r²SCAN+rVV10": 3.58, "HSE06-D3(BJ)": 4.06}, "band_edges_from_the_vacuum_eV": {"r²SCAN+rVV10": {"highest_filled": -4.28, "lowest_empty": -0.69}, "HSE06-D3(BJ)": {"highest_filled": -4.77, "lowest_empty": -0.71}}, "dipole_e_Å": 1.01}, {"state": "the arriving gas", "is": "a molecule of BC₆H₁₅", "lengths_Å": {"B127–C128": 1.57}, "stiff_vibrations_per_cm": [1466, 2998, 3042], "bonded_neighbours_Å": {"B127": "C142 1.57, C135 1.57, C128 1.57", "C128": "H133 1.10, H134 1.10, C129 1.54, B127 1.57"}, "bader_charges_e": {"B127": 2.0, "C128": -0.56}, "homo_lumo_gap_eV": {"r²SCAN+rVV10": 5.9, "HSE06-D3(BJ)": 6.75}}, {"state": "the path's start", "is": "a minimum", "energy_eV": -0.8, "lengths_Å": {"C128–H125": 2.34, "B127–C128": 1.66, "N5–H125": 1.02, "B127–N10": 1.78}, "stiff_vibrations_per_cm": [1469, 2956, 3031, 3460], "bonded_neighbours_Å": {"N5": "H125 1.02, Al18 1.88, Al19 1.89, Al15 1.90", "N10": "B127 1.78, Al22 1.89, Al19 1.89, Al24 1.90", "H125": "N5 1.02", "B127": "C135 1.65, C142 1.66, C128 1.66, N10 1.78", "C128": "H133 1.10, H134 1.10, C129 1.54, B127 1.66"}, "bader_charges_e": {"N5": -2.07, "N10": -2.3, "H125": 0.45, "B127": 1.95, "C128": -0.44, "sum over the atoms from the gas": -0.12}, "gap_eV": {"r²SCAN+rVV10": 4.14, "HSE06-D3(BJ)": 4.72}, "dipole_e_Å": 0.51}, {"state": "the saddle", "is": "a saddle", "energy_eV": 0.64, "lengths_Å": {"C128–H125": 1.44, "B127–C128": 2.45, "N5–H125": 1.28, "B127–N10": 1.54}, "angles_deg": {"B127–C128–H125": 77, "N5–H125–C128": 165}, "imaginary_wavenumber_per_cm": 1223, "stiff_vibrations_per_cm": [1330, 1476, 1526, 2939, 3154], "bonded_neighbours_Å": {"N5": "H125 1.28, Al19 1.83, Al18 1.84, Al15 1.87", "N10": "B127 1.54, Al22 1.92, Al24 1.93, Al19 1.93", "H125": "N5 1.28", "B127": "N10 1.54, C135 1.62, C142 1.62", "C128": "H133 1.09, H134 1.10, C129 1.53"}, "bader_charges_e": {"N5": -2.18, "N10": -2.37, "H125": 0.38, "B127": 1.97, "C128": -0.21}, "gap_eV": {"r²SCAN+rVV10": 3.48, "HSE06-D3(BJ)": 3.97}, "dipole_e_Å": 0.61}, {"state": "the path's end", "is": "a minimum", "energy_eV": -0.96, "lengths_Å": {"C128–H125": 1.1, "B127–C128": 5.03, "N5–H125": 2.81, "B127–N10": 1.46}, "stiff_vibrations_per_cm": [1399, 1485, 1501, 2999, 3069, 3077], "bonded_neighbours_Å": {"N5": "Al19 1.79, Al18 1.81, Al15 1.83", "N10": "B127 1.46, Al22 1.93, Al24 1.93, Al19 1.99", "H125": "C128 1.10", "B127": "N10 1.46, C135 1.60, C142 1.60", "C128": "H134 1.09, H133 1.09, H125 1.10, C129 1.53"}, "bader_charges_e": {"N5": -2.33, "N10": -2.36, "H125": 0.05, "B127": 2.06, "C128": -0.01}, "gap_eV": {"r²SCAN+rVV10": 3.44, "HSE06-D3(BJ)": 4.09}, "dipole_e_Å": 0.91}, {"state": "the surface after the step", "is": "a minimum", "lengths_Å": {"B127–N10": 1.46}, "bonded_neighbours_Å": {"N5": "Al19 1.79, Al18 1.81, Al15 1.83", "N10": "B127 1.46, Al22 1.93, Al24 1.93, Al19 1.99", "B127": "N10 1.46, C135 1.60, C142 1.60"}, "bader_charges_e": {"N5": -2.34, "N10": -2.36, "B127": 2.06}, "gap_eV": {"r²SCAN+rVV10": 3.43, "HSE06-D3(BJ)": 4.08}, "band_edges_from_the_vacuum_eV": {"r²SCAN+rVV10": {"highest_filled": -4.32, "lowest_empty": -0.89}, "HSE06-D3(BJ)": {"highest_filled": -4.82, "lowest_empty": -0.73}}, "dipole_e_Å": 0.93}, {"state": "the leaving gas", "is": "a molecule of C₂H₆", "lengths_Å": {"C128–H125": 1.09}, "stiff_vibrations_per_cm": [1401, 1494, 1498, 3023, 3090, 3091], "bonded_neighbours_Å": {"H125": "C128 1.09", "C128": "H125 1.09, H134 1.09, H133 1.09, C129 1.52"}, "bader_charges_e": {"H125": -0.06, "C128": 0.16}, "homo_lumo_gap_eV": {"r²SCAN+rVV10": 8.33, "HSE06-D3(BJ)": 8.74}}]}, "structures": {"about": "Positions in Å of the reacting groups and the atoms that hold them, with the vacuum along +z. The slab is periodic in its plane, so two bonded atoms may be printed a cell apart. The minima and saddles are r²SCAN+rVV10's.", "the path's start": "N5 1.80 3.08 16.27; N10 1.80 6.21 16.55; Al15 0.92 1.49 15.73; Al18 3.59 3.09 15.71; Al19 0.93 4.70 15.82; Al22 3.53 6.21 15.81; Al24 0.92 7.71 15.81; H125 1.82 3.03 17.29; B127 1.80 6.17 18.33; C128 1.61 4.64 18.97; C129 2.81 3.73 19.28; H130 2.50 2.80 19.77; H131 3.39 3.44 18.40; H132 3.51 4.23 19.95; H133 1.17 4.84 19.95; H134 0.82 4.06 18.47; C135 0.51 7.03 18.89; C136 0.35 7.12 20.42; H137 -0.38 7.89 20.70; H138 -0.02 6.18 20.84; H139 1.28 7.35 20.93; H140 0.52 8.06 18.51; H141 -0.43 6.57 18.52; C142 3.16 6.79 19.04; C143 3.31 8.30 19.29; H144 4.17 8.53 19.94; H145 3.45 8.90 18.39; H146 2.42 8.71 19.79; H147 3.16 6.34 20.04; H148 4.10 6.40 18.62", "the saddle": "N5 1.80 3.14 16.28; N10 1.80 6.18 16.52; Al15 0.96 1.54 15.79; Al18 3.55 3.09 15.72; Al19 0.91 4.65 15.74; Al22 3.57 6.19 15.79; Al24 0.91 7.72 15.79; H125 1.76 3.61 17.47; B127 1.80 6.08 18.07; C128 1.60 3.78 18.89; C129 2.69 2.77 19.25; H130 2.61 2.38 20.27; H131 2.66 1.90 18.57; H132 3.70 3.22 19.17; H133 1.57 4.51 19.69; H134 0.61 3.29 18.92; C135 0.49 6.60 18.85; C136 0.33 6.39 20.36; H137 -0.38 7.11 20.79; H138 -0.05 5.39 20.58; H139 1.27 6.50 20.91; H140 0.50 7.70 18.68; H141 -0.44 6.26 18.37; C142 3.15 6.38 18.91; C143 3.28 7.83 19.42; H144 4.21 7.99 19.96; H145 3.25 8.57 18.61; H146 2.46 8.09 20.09; H147 3.16 5.74 19.80; H148 4.08 6.12 18.40", "the path's end": "N5 1.80 3.12 16.31; N10 1.81 6.22 16.48; Al15 0.97 1.56 15.81; Al18 3.51 3.09 15.74; Al19 0.92 4.59 15.77; Al22 3.59 6.19 15.76; Al24 0.89 7.74 15.75; H125 2.66 2.05 18.76; B127 1.82 6.16 17.94; C128 2.85 1.57 19.73; C129 3.50 0.20 19.55; H130 3.57 -0.34 20.50; H131 2.91 -0.40 18.85; H132 4.51 0.28 19.15; H133 3.48 2.24 20.33; H134 1.89 1.48 20.23; C135 0.50 6.14 18.84; C136 0.45 4.90 19.76; H137 -0.50 4.84 20.30; H138 0.57 3.98 19.18; H139 1.25 4.91 20.50; H140 0.49 7.04 19.47; H141 -0.42 6.18 18.26; C142 3.15 6.14 18.84; C143 3.20 7.26 19.89; H144 4.13 7.24 20.46; H145 3.12 8.25 19.43; H146 2.38 7.18 20.61; H147 3.17 5.17 19.35; H148 4.09 6.18 18.28"}, "run_times": ["relaxations with the learned potential PET-MAD and D3(BJ) (126 atoms): 33 s on 8 vCPUs (AMD EPYC).", "search for the step's paths with the learned potential PET-MAD and D3(BJ), 2 runs (148 atoms): 2,295 to 3,847 s each on 16 vCPUs (AMD EPYC).", "r²SCAN+rVV10 relaxation in VASP, with the learned potential PET-MAD choosing the steps, 9 runs (126 to 148 atoms): 336 to 966 s each on 32 vCPUs (AMD EPYC, Intel Xeon).", "r²SCAN+rVV10 single point in VASP, after a rough start in RPBE, 22 runs (126 to 148 atoms): 300 to 560 s each on 32 vCPUs (AMD EPYC, Intel Xeon).", "r²SCAN+rVV10 relaxation of a molecule in VASP, with the learned potential PET-MAD choosing the steps, 3 runs (8 to 22 atoms): 100 to 557 s each on 8 vCPUs (AMD EPYC, Intel Xeon).", "r²SCAN+rVV10 single point of a molecule in VASP, after a rough start in RPBE, 3 runs (8 to 22 atoms): 91 to 169 s each on 8 vCPUs (AMD EPYC, Intel Xeon).", "r²SCAN+rVV10 search for saddles and their ends in VASP, with the learned potential PET-MAD choosing the steps, 2 runs (148 atoms): 20,555 to 44,847 s each on 32 vCPUs (AMD EPYC).", "rev-vdW-DF2 single point of a molecule in VASP, after a rough start in RPBE, 3 runs (8 to 22 atoms): 39 to 82 s each on 8 vCPUs (AMD EPYC, Intel Xeon).", "RPBE single point of a molecule in VASP, after a rough start in RPBE, 3 runs (8 to 22 atoms): 21 to 58 s each on 8 vCPUs (AMD EPYC, Intel Xeon).", "HSE06-D3(BJ) single point of a molecule in VASP, after a rough start in RPBE, 3 runs (8 to 22 atoms): 32 to 82 s each on 8 vCPUs (AMD EPYC, Intel Xeon).", "rev-vdW-DF2 single point in VASP, after a rough start in RPBE, 10 runs (126 to 148 atoms): 268 to 432 s each on 16 vCPUs (AMD EPYC, Intel Xeon).", "RPBE single point in VASP, after a rough start in RPBE, 10 runs (126 to 148 atoms): 202 to 411 s each on 16 vCPUs (AMD EPYC, Intel Xeon).", "HSE06-D3(BJ) single point in VASP, after a rough start in RPBE, 10 runs (126 to 148 atoms): 2,012 to 3,917 s each on 32 vCPUs (AMD EPYC, Intel Xeon).", "r²SCAN+rVV10 force constants by finite differences in VASP, 10 runs (126 to 148 atoms): 4,224 to 19,234 s each on 32 vCPUs (AMD EPYC, Intel Xeon).", "r²SCAN+rVV10 force constants by finite differences in VASP, 4 runs (8 to 22 atoms): 760 to 5,444 s each on 8 vCPUs (AMD EPYC, Intel Xeon).", "search for the lowest product with the learned potential PET-MAD and D3(BJ), 2 runs (148 atoms): 479 to 526 s each on 16 vCPUs (AMD EPYC 9755).", "r²SCAN+rVV10 relaxation in VASP, by a preconditioned L-BFGS, 7 runs (140 atoms): 1,253 to 2,847 s each on 32 vCPUs (AMD EPYC)."]}